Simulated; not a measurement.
{"material": "amorphous SiO₂/largely crystalline HfO₂ with an oxide layer of 50% B and 50% Sr", "family": "dipole layers between amorphous silica and largely crystalline hafnia", "design": {"dopant": "B", "codopant": "Sr", "share": 50}, "added_cations_1e14_per_cm2": {"B": 3.63, "Sr": 3.63}, "method": "Learned potentials made this structure. NEP89 quenched the two films, and PET-MAD relaxed them, and then, with every mass set to 25 u, melted the middle of the stack at 5000 K, held it at 3200 K for 4.5 ps, cooled it to 1400 K in 9 ps and then to 100 K, and relaxed it. r²SCAN at 500 eV (PAW, Γ point, dipole correction) then relaxed it for up to 12 steps, towards 0.12 eV/Å. Atoms tagged 0 stayed where the potentials put them, and those tagged 2 moved as one body. The undoped stacks' and crystalline oxides' values were calculated beforehand in the DFT code, with the same PAW files. A threshold shift is the vacuum step of a blank, which is the same stack with a layer of HfO₂, less this stack's.", "check_against_measurements": "This method missed its check: for six elements, differences between mean shifts were 0.32 V off, where 0.25 was allowed and predicting no change gives 0.44. That supports a large change's direction, and not its size. The other quantities are unchecked. No measured shift was compared for B. Measured with Sr alone, in other stacks: the most negative of five caps of unknown dose (Kirsch et al., Applied Physics Letters, 2008), whose shifts were 0.25 to 0.6 V in size (Sivasubramani et al., VLSI Symposium 2007).", "limits": "There is no silicon channel, gate metal or fixed charge, and the layer was put at the interface by hand. The potentials have no explicit long-range electrostatics. PET-MAD's energies favour large dipoles more than r²SCAN's do, so it probably exaggerates differences between layers. The slab's free faces can set its gap. The melt's height is fixed by an assumed volume for each oxide, which the added thickness mostly repeats.", "note": "This is one small glass. Its step scatters from glass to glass by 0.6 to 1.2 V, depending on the layer, so only the mean of many is a prediction. A state's shares are as the DFT code divides it among the atoms, and another division would give other shares.", "zero_of_the_shifts": "The blank only adds HfO₂ to HfO₂, which should shift nothing, yet its vacuum step lies 0.26 ± 0.05 V from that of the stack with no layer, for an unknown cause. So the zero of these shifts is unsure by about that much, and those from the blank were mostly more negative than the measured ones.", "threshold_shift_of_all_cells_V": {"mean": -0.779, "standard_error": 0.09, "cells": 127, "mean_from_the_stack_with_no_layer": -0.516}, "r2SCAN": {"vacuum_step_hafnia_less_silica_eV": -1.697, "slab_gap_eV": 3.491, "highest_filled_state_shares": {"O": 0.92, "Si": 0.0, "Hf": 0.02, "Sr": 0.02, "B": 0.04}, "lowest_empty_state_shares": {"O": 0.46, "Si": 0.0, "Hf": 0.54, "Sr": 0.0, "B": 0.0}, "threshold_shift_V": 0.022, "largest_force_left_eV_per_angstrom": 0.054, "dopants": {"B": {"effective_coordination_number": 2.9, "oxygen_bond_angstrom": 1.369, "share_of_its_oxygens_on_Si": 0.17, "share_of_its_oxygens_on_Hf": 0.67}, "Sr": {"effective_coordination_number": 5.35, "oxygen_bond_angstrom": 2.544, "share_of_its_oxygens_on_Si": 0.22, "share_of_its_oxygens_on_Hf": 0.72}}, "Si_O_Si_bridges": 45, "oxygens_on_one_Si": 6, "O_O_bonds": 0}, "structure_from_the_learned_potentials": {"cell_angstrom": [10.5, 10.5, 29.0], "elements": "O O O Si O O O Si Si Si O O O O Si O O O O O O O O O O Si Si O O O Si Si O Si O O Si O O O Si Si Si O Si O O Si O O O O O O O O Si O Si O O Si Si O Si O Si Si O Si O O O Hf O O Hf O O Hf O O O Hf O O Hf Hf Hf O O Hf Hf O O O Hf Hf O O O O O O O Hf O Hf Hf Hf O O O O O O O Hf O O Hf O O Hf O Hf O O O Hf Hf O Hf O O O O O O O O Hf Hf O Sr O Sr B O O Sr Sr O B B O O O B O O O", "tags": "100111011010110110000010100110101110001000001010011100100010110000110111221221111112122221112211212222122111121212221111221121111111212112222121111111111111111111", "positions_angstrom": [[8.579, 10.249, 11.982], [8.244, 7.063, 5.193], [1.873, 1.411, 7.012], [1.698, 3.595, 11.295], [3.293, 7.478, 17.345], [2.527, 6.36, 10.167], [1.326, 9.439, 7.281], [7.229, 6.272, 11.088], [9.85, 2.699, 9.606], [7.905, 9.722, 8.488], [6.925, 1.871, 12.147], [9.821, 8.393, 6.471], [8.161, 7.632, 11.254], [2.144, 2.733, 12.612], [4.308, 3.884, 6.401], [2.151, 0.041, 12.185], [5.449, 3.305, 10.426], [9.495, 9.501, 8.818], [7.973, 9.884, 5.277], [5.726, 4.216, 5.678], [7.394, 2.097, 5.545], [3.8, 10.243, 7.506], [7.585, 8.51, 15.336], [7.485, 3.846, 7.594], [7.428, 5.764, 9.54], [7.238, 3.66, 5.981], [0.405, 1.994, 6.761], [0.66, 2.669, 10.524], [7.47, 5.24, 12.307], [1.698, 5.361, 7.748], [5.124, 8.061, 12.156], [2.68, 9.256, 8.129], [2.96, 3.854, 10.332], [2.377, 9.236, 11.25], [8.74, 1.781, 10.312], [7.784, 0.582, 7.607], [1.443, 4.853, 6.217], [3.001, 4.612, 5.707], [3.179, 1.228, 14.431], [8.394, 4.509, 5.203], [8.338, 4.94, 8.452], [3.43, 1.327, 7.401], [1.965, 6.646, 8.687], [0.536, 7.417, 8.744], [7.589, 9.146, 11.353], [4.382, 4.26, 8.005], [9.399, 4.226, 9.438], [0.031, 8.687, 7.874], [7.431, 8.528, 7.449], [2.237, 9.617, 9.678], [3.89, 8.716, 11.39], [6.288, 9.16, 12.32], [0.649, 3.451, 6.124], [0.347, 5.81, 5.414], [7.106, 9.672, 9.873], [4.195, 2.248, 6.314], [9.213, 5.822, 5.729], [9.158, 5.789, 7.356], [5.512, 2.645, 11.939], [9.852, 1.128, 5.881], [4.675, 7.66, 13.671], [2.967, 1.288, 12.85], [8.248, 0.815, 6.053], [3.086, 7.684, 8.068], [8.273, 8.459, 6.034], [10.147, 2.132, 8.156], [1.966, 6.428, 11.69], [4.188, 3.378, 9.391], [3.798, 1.894, 8.874], [8.433, 1.364, 11.84], [1.429, 7.979, 11.78], [5.68, 6.813, 11.278], [9.238, 1.023, 21.532], [5.314, 9.86, 22.232], [5.759, 1.218, 17.655], [4.04, 2.717, 23.43], [5.513, 6.18, 21.92], [0.559, 10.026, 19.69], [9.514, 7.977, 21.141], [2.314, 4.208, 19.679], [9.032, 4.104, 18.103], [9.662, 1.57, 16.245], [1.08, 5.041, 11.774], [2.934, 7.743, 23.176], [8.41, 6.707, 18.401], [1.146, 4.393, 21.737], [5.407, 2.647, 21.89], [7.868, 0.98, 23.068], [0.476, 6.389, 21.72], [5.009, 3.97, 16.291], [8.773, 1.42, 18.861], [6.949, 0.716, 19.306], [2.694, 4.396, 23.039], [3.495, 9.698, 23.625], [8.878, 3.738, 21.21], [7.247, 6.701, 20.787], [0.075, 2.591, 21.997], [2.174, 0.796, 19.591], [6.113, 8.129, 22.721], [6.962, 5.968, 23.417], [3.9, 4.3, 21.394], [6.428, 4.366, 21.513], [6.327, 4.854, 18.395], [8.828, 9.501, 23.03], [1.239, 8.338, 22.267], [10.29, 5.878, 18.057], [10.331, 6.17, 16.041], [4.887, 5.948, 17.039], [10.254, 2.456, 18.095], [8.089, 7.602, 22.591], [6.08, 7.697, 17.021], [9.236, 2.65, 23.549], [7.695, 9.633, 18.135], [1.563, 2.726, 23.602], [1.664, 6.152, 23.481], [1.218, 0.734, 22.061], [3.258, 9.685, 19.136], [7.958, 4.899, 19.664], [6.584, 6.194, 15.389], [3.704, 4.857, 18.373], [10.325, 9.83, 21.468], [3.967, 7.77, 21.518], [6.157, 2.593, 19.818], [5.1, 3.176, 18.193], [6.251, 0.037, 23.807], [6.904, 4.616, 14.147], [6.206, 9.432, 20.243], [0.858, 2.477, 20.011], [10.002, 5.65, 20.051], [3.231, 7.7, 19.45], [9.471, 2.774, 14.669], [3.774, 6.097, 15.197], [8.0, 4.294, 22.915], [8.987, 4.835, 14.548], [6.531, 0.919, 21.503], [1.443, 1.112, 17.763], [7.495, 2.803, 14.824], [6.761, 2.733, 23.398], [9.392, 6.026, 22.927], [3.917, 0.921, 21.554], [4.119, 6.008, 23.439], [6.891, 7.955, 18.944], [2.793, 1.116, 23.2], [3.409, 2.461, 19.209], [3.045, 3.806, 14.758], [1.112, 7.503, 18.131], [10.122, 9.588, 17.493], [6.869, 7.532, 15.827], [2.122, 6.238, 20.308], [5.307, 3.723, 13.152], [3.277, 10.435, 16.457], [7.266, 0.371, 15.853], [9.492, 1.959, 12.897], [3.784, 6.669, 13.987], [10.166, 5.135, 15.225], [1.072, 4.248, 18.089], [5.048, 7.017, 19.229], [4.351, 1.502, 12.02], [1.973, 7.877, 17.08], [2.954, 6.161, 12.974], [1.625, 8.793, 16.188], [0.553, 4.053, 15.122]]}, "structure_after_r2SCAN": {"cell_angstrom": [10.5, 10.5, 29.0], "elements": "O O O Si O O O Si Si Si O O O O Si O O O O O O O O O O Si Si O O O Si Si O Si O O Si O O O Si Si Si O Si O O Si O O O O O O O O Si O Si O O Si Si O Si O Si Si O Si O O O Hf O O Hf O O Hf O O O Hf O O Hf Hf Hf O O Hf Hf O O O Hf Hf O O O O O O O Hf O Hf Hf Hf O O O O O O O Hf O O Hf O O Hf O Hf O O O Hf Hf O Hf O O O O O O O O Hf Hf O Sr O Sr B O O Sr Sr O B B O O O B O O O", "tags": "100111011010110110000010100110101110001000001010011100100010110000110111221221111112122221112211212222122111121212221111221121111111212112222121111111111111111111", "positions_angstrom": [[8.688, 10.194, 11.907], [8.244, 7.063, 5.193], [1.873, 1.411, 7.012], [1.788, 3.611, 11.274], [3.811, 7.749, 16.914], [2.559, 6.346, 10.138], [1.326, 9.439, 7.281], [7.242, 6.245, 11.059], [9.9, 2.733, 9.591], [7.905, 9.722, 8.488], [7.012, 1.758, 12.076], [9.821, 8.393, 6.471], [8.188, 7.596, 11.225], [2.226, 2.717, 12.575], [4.308, 3.884, 6.401], [2.233, 0.041, 12.181], [5.58, 3.257, 10.322], [9.495, 9.501, 8.818], [7.973, 9.884, 5.277], [5.726, 4.216, 5.678], [7.394, 2.097, 5.545], [3.8, 10.243, 7.506], [8.007, 8.566, 14.793], [7.485, 3.846, 7.594], [7.406, 5.779, 9.495], [7.238, 3.66, 5.981], [0.405, 1.994, 6.761], [0.745, 2.729, 10.457], [7.492, 5.15, 12.199], [1.698, 5.361, 7.748], [5.161, 8.129, 12.089], [2.68, 9.256, 8.129], [3.09, 3.876, 10.374], [2.438, 9.25, 11.224], [8.791, 1.768, 10.226], [7.784, 0.582, 7.607], [1.443, 4.853, 6.217], [3.001, 4.612, 5.707], [3.459, 1.284, 14.301], [8.394, 4.509, 5.203], [8.338, 4.94, 8.452], [3.43, 1.327, 7.401], [1.965, 6.646, 8.687], [0.536, 7.417, 8.744], [7.647, 9.112, 11.328], [4.382, 4.26, 8.005], [9.408, 4.248, 9.444], [0.031, 8.687, 7.874], [7.431, 8.528, 7.449], [2.213, 9.636, 9.666], [3.976, 8.776, 11.245], [6.351, 9.192, 12.302], [0.649, 3.451, 6.124], [0.347, 5.81, 5.414], [7.111, 9.659, 9.872], [4.195, 2.248, 6.314], [9.213, 5.822, 5.729], [9.158, 5.789, 7.356], [5.625, 2.575, 11.822], [9.852, 1.128, 5.881], [4.621, 7.835, 13.604], [3.099, 1.297, 12.75], [8.248, 0.815, 6.053], [3.086, 7.684, 8.068], [8.273, 8.459, 6.034], [10.147, 2.132, 8.156], [2.037, 6.425, 11.664], [4.256, 3.362, 9.377], [3.798, 1.894, 8.874], [8.526, 1.301, 11.732], [1.532, 7.98, 11.787], [5.714, 6.832, 11.298], [9.714, 1.208, 21.041], [5.79, 10.045, 21.742], [6.214, 1.353, 17.209], [4.516, 2.902, 22.939], [5.989, 6.366, 21.429], [1.037, 10.206, 19.2], [9.988, 8.169, 20.645], [2.791, 4.38, 19.19], [9.504, 4.27, 17.62], [10.133, 1.671, 15.877], [1.145, 5.043, 11.766], [3.41, 7.928, 22.686], [8.866, 6.869, 17.915], [1.622, 4.578, 21.246], [5.883, 2.832, 21.399], [8.343, 1.166, 22.577], [0.952, 6.574, 21.229], [5.625, 4.136, 15.798], [9.266, 1.624, 18.453], [7.455, 0.89, 18.835], [3.169, 4.581, 22.549], [3.97, 9.883, 23.134], [9.36, 3.925, 20.729], [7.727, 6.885, 20.299], [0.551, 2.776, 21.506], [2.653, 0.987, 19.132], [6.589, 8.314, 22.231], [7.438, 6.153, 22.926], [4.376, 4.485, 20.904], [6.904, 4.551, 21.022], [6.791, 5.052, 17.941], [9.304, 9.686, 22.54], [1.715, 8.523, 21.776], [10.753, 6.06, 17.554], [10.638, 6.368, 15.557], [5.362, 6.178, 16.663], [10.733, 2.632, 17.646], [8.564, 7.787, 22.101], [6.51, 7.984, 16.584], [9.712, 2.835, 23.059], [8.217, 9.816, 17.66], [2.038, 2.911, 23.111], [2.14, 6.337, 22.99], [1.694, 0.919, 21.571], [3.745, 9.872, 18.724], [8.436, 5.077, 19.178], [6.826, 6.375, 15.025], [4.18, 4.977, 17.853], [10.801, 10.016, 20.978], [4.443, 7.955, 21.028], [6.688, 2.789, 19.321], [5.609, 3.334, 17.73], [6.727, 0.222, 23.317], [6.986, 4.511, 14.099], [6.706, 9.608, 19.766], [1.352, 2.675, 19.533], [10.481, 5.832, 19.552], [3.701, 7.893, 19.01], [9.747, 2.87, 14.366], [3.992, 6.062, 15.028], [8.476, 4.479, 22.424], [9.12, 4.886, 14.369], [7.007, 1.104, 21.012], [1.967, 1.301, 17.307], [7.788, 2.747, 14.621], [7.237, 2.918, 22.907], [9.868, 6.211, 22.437], [4.393, 1.106, 21.063], [4.594, 6.194, 22.948], [7.392, 8.142, 18.473], [3.269, 1.302, 22.71], [3.913, 2.636, 18.758], [3.242, 3.791, 14.711], [1.608, 7.636, 17.646], [10.658, 9.808, 16.952], [7.245, 7.683, 15.367], [2.61, 6.404, 19.832], [5.416, 3.615, 13.051], [3.934, 10.415, 16.149], [7.623, 0.358, 15.366], [9.659, 1.904, 12.695], [3.884, 6.707, 13.866], [10.366, 5.265, 14.852], [1.558, 4.428, 17.59], [5.516, 7.18, 18.774], [4.426, 1.467, 11.831], [2.464, 8.049, 16.614], [3.109, 6.138, 12.858], [2.114, 8.943, 15.711], [0.782, 4.207, 14.732]]}, "run_times": ["melt and quench of 2 cells with the learned potential PET-MAD, 64 runs (162 atoms): 2,868 to 6,389 s each on 4 vCPUs (AMD EPYC).", "r²SCAN relaxation, 128 runs (162 atoms): 114 to 1,656 s each on 16 vCPUs (AMD EPYC, Intel Xeon).", "HSE06 single point, 4 runs (162 atoms): 556 to 766 s each on 16 vCPUs (AMD EPYC, Intel Xeon)."]}